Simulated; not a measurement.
{"formula": "LaCuSnSe3", "space_group": "P2_1/m", "property": "electric field gradients and quadrupole couplings", "method": {"name": "r²SCAN+rVV10", "program": "dft", "known_error": "In our tests on 74 crystals, 83 quadrupole couplings of various elements lay typically 10% from the measured ones, and within 25% four times in five, though small ones can be far off."}, "notes": ["The gradients are for atoms at rest. Vzz is the tensor's principal value of largest size. A coupling is the size of eQVzz/h, for the isotope's tabulated quadrupole moment Q (Stone, IAEA, INDC(NDS)-0833, 2021). A site's number counts its element's sites in the structure's order.", "Spin–orbit coupling is left out, which can move the gradients at and beside Sn. In our tests it moved some heavy elements' by next to nothing, and Bi's in Bi₂Se₃ by over half.", "The remaining notes are on the crystal's structure and ground state.", "r²SCAN+rVV10 puts Cu's and Ag's filled d levels too high, so such a compound's gap is typically 0.6 to 1.1 eV too narrow, and can close."], "caution": "Some of these results are doubtful; see the notes after them.", "structure": {"cell": {"a": 8.808, "b": 4.034, "c": 8.862, "beta": 98.77}, "sites": [["La", "2e", 0.1564, 0.25, 0.2265], ["Cu", "2e", 0.0739, 0.25, 0.575], ["Sn", "2e", 0.6496, 0.25, 0.1636], ["Se", "2e", 0.1046, 0.25, 0.8619], ["Se", "2e", 0.6023, 0.25, 0.8438], ["Se", "2e", 0.7924, 0.25, 0.51]], "relaxed_in": "r²SCAN+rVV10", "starting_structure": "a calculated one from the Alexandria database"}, "values": {"sites": {"La": {"Vzz_1e21_V_per_m2": -4.01, "asymmetry": 0.77, "isotope": "139La", "quadrupole_coupling_size_MHz": 20.0, "highest_NQR_line_MHz": 4.01}, "Cu": {"Vzz_1e21_V_per_m2": 1.88, "asymmetry": 0.57, "Vzz_axis": "along c (towards a neighbouring Se)", "isotope": "63Cu", "quadrupole_coupling_size_MHz": 10.0, "highest_NQR_line_MHz": 5.28}, "Sn": {"Vzz_1e21_V_per_m2": -8.47, "asymmetry": 0.01}, "Se1": {"Vzz_1e21_V_per_m2": 4.07, "asymmetry": 0.36}, "Se2": {"Vzz_1e21_V_per_m2": -3.06, "asymmetry": 0.85}, "Se3": {"Vzz_1e21_V_per_m2": -6.51, "asymmetry": 0.72}}}, "ground_state": {"method": "r²SCAN+rVV10", "program": "dft", "energy_above_hull_meV_per_atom": 76, "magnetic_order": "none"}, "notes_on_the_results": {"notes": ["By Löwdin's projections, Cu's d orbitals hold 9.80 electrons, and dxy + dx²−y² − (dxz + dyz)/2 − dz² is +0.02, with z along the axis of Vzz. These counts move charge from anions to cations, so they compare only between sites with like neighbours, and to about 0.03 electron. A positive imbalance makes Vzz more positive, but uneven p orbitals, which aren't counted, often outweigh it.", "Where the asymmetry is near 1, Vzz's sign and axis say little."]}, "run_times": {"this_property": ["r²SCAN+rVV10 single point with electric field gradients (12 atoms, 140 k-points): 12 s on 16 vCPUs (AMD EPYC).", "r²SCAN+rVV10 single point (12 atoms, 140 k-points): 19 s on 16 vCPUs (AMD EPYC).", "Together these used 8.3 vCPU-minutes."]}}